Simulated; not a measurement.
{"formula": "CaPt2Si2", "space_group": "P4/nmm", "property": "electric field gradients and quadrupole couplings", "method": {"name": "r²SCAN", "program": "dft", "known_error": "These runs use's own PAW data, which differ from the ground state's."}, "notes": ["The gradients are for atoms at rest. Vzz is the tensor's principal value of largest size. A coupling is the size of eQVzz/h, for the isotope's tabulated quadrupole moment Q (Stone, IAEA, INDC(NDS)-0833, 2021). A site's number counts its element's sites in the structure's order.", "Spin–orbit coupling is left out, which can move the gradients at and beside Pt. In our tests it moved some heavy elements' by next to nothing, and Bi's in Bi₂Se₃ by over half."], "caution": "Some of these results are doubtful; see the notes after them.", "values": {"sites": {"Ca": {"Vzz_1e21_V_per_m2": 1.21, "asymmetry": 0.0, "isotope": "43Ca", "quadrupole_coupling_size_MHz": 1.19, "highest_NQR_line_MHz": 0.255}, "Pt1": {"Vzz_1e21_V_per_m2": 4.05, "asymmetry": 0.0, "Vzz_axis": "along c"}, "Pt2": {"Vzz_1e21_V_per_m2": -3.19, "asymmetry": 0.0, "Vzz_axis": "along c (towards a neighbouring Si)"}, "Si1": {"Vzz_1e21_V_per_m2": -2.89, "asymmetry": 0.0}, "Si2": {"Vzz_1e21_V_per_m2": -1.32, "asymmetry": 0.0}}}, "structure": {"origin_choice": 2, "cell": {"a": 4.181, "c": 9.94}, "sites": [["Ca", "2c", 0.25, 0.25, 0.2549], ["Pt", "2a", 0.75, 0.25, 0], ["Pt", "2c", 0.25, 0.25, 0.6264], ["Si", "2b", 0.75, 0.25, 0.5], ["Si", "2c", 0.25, 0.25, 0.8686]], "relaxed_in": "r²SCAN", "starting_structure": "a calculated one from the Open Quantum Materials Database"}, "ground_state": {"method": "r²SCAN", "program": "dft", "energy_above_hull_meV_per_atom": 0, "magnetic_order": "none"}, "notes_on_the_results": {"notes": ["By Löwdin's projections in the DFT code, Pt1's d orbitals hold 9.00 electrons, and dxy + dx²−y² − (dxz + dyz)/2 − dz² is −0.07, with z along the axis of Vzz; Pt2's d orbitals hold 8.95 electrons, and dxy + dx²−y² − (dxz + dyz)/2 − dz² is −0.05, with z along the axis of Vzz. These counts move charge from anions to cations, so they compare only between sites with like neighbours, and to about 0.03 electron. A positive imbalance makes Vzz more positive, but uneven p orbitals, which aren't counted, often outweigh it.", "The gradient at Pt1 and Pt2 is what is left of large parts that cancel.", "At Ca, Si1 and Si2, a coarser mesh of k-points may change the gradient by up to a quarter, or by 0.04 × 10²¹ V/m² where it is small.", "We haven't compared a gradient at Pt1 and Pt2 with measurement, so the known error doesn't cover it."]}, "run_times": {"this_property": ["r²SCAN single point with electric field gradients (10 atoms, 2,250 k-points): 72 s on 4 vCPUs (Intel Xeon).", "r²SCAN single point with electric field gradients on a coarser k-mesh as a check (10 atoms, 1,152 k-points): 1.9 min on 4 vCPUs (Intel Xeon).", "r²SCAN single point (10 atoms, 486 k-points): 18 s on 4 vCPUs (AMD EPYC).", "Together these used 14 vCPU-minutes."]}}